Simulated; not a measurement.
{"formula": "LaPt4Ge12", "space_group": "Im-3", "property": "surface energy and work function", "of": {"face": "(2 1 1)", "terminations": ["Ge, with LaPt2 at 0.19 Å beneath it as cut", "Ge, with Ge at 0.23 Å and Ge at 0.72 Å beneath it as cut"]}, "method": {"name": "r²SCAN on a slab", "program": "dft", "known_error": "In our r²SCAN tests, work functions were 0.2 eV too low on average and up to 0.7 (37 faces of 16 crystals), and five elements' mean surface energies within 21% of measurement; compounds' are untested."}, "notes": ["The surface stress is rough: in our test on one face of a metal, it went from 0.8 to 1.9 N/m with the mesh and the thickness.", "The slab's two sides differ, so its energy and stress are their means, and any pair of numbers is in the order of the terminations.", "The slab is bare and stoichiometric. A learned potential (PET-OMat) chose its cut and starting positions, from which r²SCAN relaxed it, with its middle held. A reconstruction may have been missed, and no other thickness was tried.", "The values leave out spin–orbit coupling."], "caution": "Some of these results are doubtful; see the notes after them.", "values": {"mean_surface_energy_J_per_m2": 1.22, "work_function_eV": [4.17, 4.69], "mean_tensile_surface_stress_averaged_over_directions_N_per_m": 0.4, "outer_atoms_move_out_from_slab_middle_A": [{"Ge": -0.2}, {"Ge": -0.24}]}, "structure": {"cell": {"a": 8.659}, "sites": [["La", "2a", 0, 0, 0], ["Pt", "8c", 0.25, 0.25, 0.25], ["Ge", "24g", 0, 0.1508, 0.3554]], "relaxed_in": "r²SCAN", "starting_structure": "a calculated one from the Materials Project", "slab": {"atoms": 51, "thickness_A": 10.6, "surface_cell": {"a": 7.5, "b": 12.25, "gamma": 90.0}}}, "ground_state": {"method": "r²SCAN", "program": "dft", "energy_above_hull_meV_per_atom": 10, "magnetic_order": "none"}, "notes_on_the_results": {"notes": ["Relaxing forms new Ge–Ge bonds of 2.52 Å in place of severed ones.", "It moves Ge atoms by up to 1.2 Å, so the values are of a face that has rearranged, and may no longer end as it was cut.", "The cut breaks 8.7 Pt–Ge (2.50 Å), 5.4 La–Ge (3.34 Å) and 4.4 Ge–Ge (2.50 to 2.61 Å) bonds per nm², for the two new faces together.", "Another cut of this face gives 1.2 J/m², as the mean of its two sides."]}, "run_times": {"this_property": ["The learned potential PET-OMat, first guess at the structure, which DFT may not use (17 atoms): 8 s on 4 vCPUs (AMD EPYC).", "The learned potential PET-OMat, screening and relaxations of candidate slabs, 3 runs (at most 112 atoms): from 2.0 min (1 face) to 6.5 min (7 faces) on 16 vCPUs, summing to 13 min.", "r²SCAN relaxation in a fixed cell, 6 runs (cell with vacuum): from 40 s (34 atoms, 25 k-points, 5 steps) to 6.1 min (68 atoms, 15 k-points, 10 steps) on 16 vCPUs (AMD EPYC), summing to 18 min.", "r²SCAN single point, 10 runs: from 54 s (34 atoms, 64 k-points, cell with vacuum) to 3.1 min (68 atoms, 32 k-points, cell with vacuum) on 16 vCPUs (AMD EPYC), summing to 18 min.", "Together these used 13 vCPU-hours.", "These runs were for 6 cuts of its faces together."]}}